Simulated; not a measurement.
{"molecule": "RuCpCl", "what": "The cross section and rate for the ionisation of chloro(cyclopentadienyl)ruthenium by electrons, with its polarisability, in the gas", "formula": "C5H5ClRu", "ligands": {"Cp": "cyclopentadienyl"}, "about": "Each species is calculated as one molecule in vacuum, in its lowest form found. Molecules are chosen to fill series, and some have never been made.", "series": ["The ions of MCpCl, in the gas", "The ions of RuClX, in the gas", "The ions of RuCpX, in the gas", "The ions of RuCp₂₋ₙClₙ, in the gas", "The ions of RuCpCl(CO)ₙ, in the gas"], "method": {"structure": "The lowest form found of the neutral, a singlet, from starts that the learned potential OrbMol-v2 proposed. It was relaxed in ωB97X-D3(BJ), in PySCF.", "cross_section": "The binary-encounter-Bethe (BEB) model of Kim and Rudd (Phys. Rev. A 50, 3954), a formula with no fitted constant, on the binding and kinetic energies of Hartree–Fock orbitals from PySCF 2.15.1. Those are in def2-TZVP. The level with the largest share (84%) of the orbital that ωB97X-D3(BJ)'s ion lacks is moved to ωB97M-V's vertical ionisation energy, as is any that lies above that, and the others keep Hartree–Fock's energies, which are often too deep. The rates depend strongly on those levels, so they're rougher than the peak. It's the total over all the ions that a collision gives, but leaves out excitation followed by autoionisation. Orbitals of like energies are listed together. Atoms beyond Ne have that basis uncontracted, and SBKJC core potentials, after Huo and Kim (Chem. Phys. Lett. 319, 576). Ionisation from those cores is left out.", "on_G₀W₀'s_levels": "The same sum, on ωB97X-D3(BJ)'s orbitals in that basis, with their binding energies from PySCF's G₀W₀ (density-fitted, by analytic continuation), and with no level moved. Each estimates a band of the photoelectron spectrum, without spin–orbit coupling, though beyond about 20 eV a real band often breaks up into satellites. Levels that DFT puts deeper than 40 eV only keep DFT's energies, and are marked so. A level's make-up is Löwdin's, in the free atoms' orbitals.", "dipole_and_polarisability": "ωB97M-V without its VV10 term, in PySCF, with all electrons in x2c-TZVPPall and diffuse functions. The polarisability is the electronic part alone, from the dipole in small static fields."}, "checks_against_measurements": ["On 1 measured peak cross section of a transition metal's compound, BEB on Hartree–Fock's levels is off by 0.30 Å² (2.0%), but that is too few to judge. BEB on G₀W₀'s levels is off by 9.7%.", "The rates, and the cross sections away from the peak, aren't checked.", "On 23 measured first photoelectron bands of transition metals' compounds (mostly closed shells), G₀W₀ is off by a mean of 0.25 eV (2.6%) and at most 0.7 eV, which passes the limit of 5% that was set beforehand. Their deeper levels aren't checked.", "On 16 measured polarisabilities (of hydrides, halides, three metallocenes and OsO4), ωB97M-V is off by a mean of 0.31 Å³ (3.6%), which passes the limit of 6% that was set beforehand, as do its trends. It had no case like this one, so this counts as unchecked."], "vertical_ionisation_energy_eV": {"ωB97M-V": 7.95, "PBE0-D3(BJ)": 7.78, "r²SCAN-D4": 7.71, "B2GP-PLYP-D3(BJ)": 7.87, "CCSD(T)": 8.03}, "Hartree–Fock_orbitals_[binding_eV,kinetic_eV,electrons]": [[9.8, 47.2, 2, "moved to the ionisation energy"], [10.2, 49.4, 4], [10.9, 44.9, 4], [11.8, 30.8, 4], [13.2, 37.5, 2], [15.2, 31.0, 2], [15.3, 36.8, 4], [16.3, 34.0, 4], [20.5, 27.5, 2], [21.2, 36.2, 4], [27.3, 40.9, 4], [27.6, 17.5, 2], [32.8, 39.8, 2], [60.3, 59.7, 6], [87.6, 37.2, 2], [306.7, 435.9, 10]], "BEB_cross_section_Å²": {"8 eV": 0.00856, "10 eV": 0.367, "12 eV": 1.26, "15 eV": 3.43, "20 eV": 7.33, "30 eV": 12.9, "50 eV": 17.7, "70 eV": 18.7, "100 eV": 18.3, "200 eV": 14.7, "500 eV": 8.69, "1000 eV": 5.28}, "its_peak": {"eV": 76, "Å²": 18.8}, "BEB_rate_coefficient_for_Maxwellian_electrons_m³_per_s": {"kT = 2 eV": {"value": 7.1e-16, "with_the_methods'_highest_and_lowest_ionisation_energies": [6.9e-16, 7.7e-16]}, "kT = 3 eV": {"value": 4.9e-15, "with_the_methods'_highest_and_lowest_ionisation_energies": [4.8e-15, 5.1e-15]}, "kT = 5 eV": {"value": 2.8e-14, "with_the_methods'_highest_and_lowest_ionisation_energies": [2.8e-14, 2.9e-14]}, "kT = 10 eV": {"value": 1.3e-13, "with_the_methods'_highest_and_lowest_ionisation_energies": [1.3e-13, 1.4e-13]}}, "on_G₀W₀'s_levels": {"G₀W₀_levels_[binding_eV,kinetic_eV,electrons,make-up]": [[8.1, 52.7, 2, "58% Ru 4d, 27% Cl 3p"], [8.3, 59.6, 4, "80% Ru 4d"], [10.3, 30.1, 4, "55% Cl 3p, 34% C 2p"], [11.1, 35.6, 2, "40% Cl 3p, 29% C 2p"], [11.2, 36.7, 2, "43% C 2p, 27% Cl 3p"], [11.9, 34.5, 2, "57% Cl 3p, 22% Ru 4d"], [13.9, 29.7, 2, "83% C 2p"], [14.1, 37.3, 4, "76% C 2p"], [15.0, 35.0, 4, "65% C 2p, 26% H 1s"], [18.6, 27.5, 2, "52% C 2p, 28% H 1s"], [19.0, 37.1, 4, "48% C 2p, 26% C 2s"], [23.3, 17.6, 2, "85% Cl 3s"], [23.6, 42.0, 4, "52% C 2s, 28% C 2p"], [27.9, 40.5, 2, "60% C 2s, 24% C 2p"], [52.7, 60.3, 4, "99% Ru 4p", "DFT's"], [53.9, 59.5, 2, "97% Ru 4p", "DFT's"], [76.6, 37.4, 2, "96% Ru 4s", "DFT's"], [280.7, 435.4, 10, "99% C 1s", "DFT's"]], "BEB_cross_section_Å²": {"10 eV": 0.757, "12 eV": 2.19, "15 eV": 4.98, "20 eV": 9.65, "30 eV": 16.1, "50 eV": 21.0, "70 eV": 22.0, "100 eV": 21.2, "200 eV": 16.8, "500 eV": 9.82, "1000 eV": 5.94}, "its_peak": {"eV": 71, "Å²": 22.0}, "BEB_rate_coefficient_for_Maxwellian_electrons_m³_per_s": {"kT = 2 eV": 1.1e-15, "kT = 3 eV": 7.1e-15, "kT = 5 eV": 3.8e-14, "kT = 10 eV": 1.7e-13}, "agreement": "Its first level, at 8.05 eV, is 1% above ωB97M-V's vertical ionisation energy without its spin–orbit shift. Its peak is 17% above that on Hartree–Fock's levels, and its rate at kT = 3 eV is 47% above theirs."}, "in_ωB97M-V": {"dipole_moment_D": 4.46, "mean_polarisability_Å³": 14.5}, "atoms_in_ωB97X-D3(BJ)_Å": "Ru 0.000 0.000 0.000; C 0.884 -1.777 -0.610; C 0.675 -1.803 0.807; C 1.432 -0.737 1.384; C 2.103 -0.052 0.337; C 1.764 -0.684 -0.897; H 0.433 -2.439 -1.333; H 0.035 -2.489 1.341; H 1.452 -0.471 2.430; H 2.722 0.826 0.448; H 2.091 -0.375 -1.879; Cl -2.041 0.641 -0.710", "run_times": ["ωB97X-D3(BJ) relaxations of a neutral species, with its vibrations, and its single points in four functionals and with spin–orbit coupling, and its ions at that structure, its Hartree–Fock orbitals and its dipole in small fields, in PySCF (12 atoms): 1,345 s on 8 vCPUs (Intel Xeon).", "ωB97X-D3(BJ) single points of a neutral and its cation, with the neutral's Hartree–Fock orbitals and G0W0 levels, in PySCF (12 atoms): 109 s on 8 vCPUs (Intel Xeon)."]}